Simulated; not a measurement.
{"material": "amorphous Mg₀.₉Ta₀.₁O₀.₈₄N₀.₂₁ on GaN", "family": "amorphous insulators on GaN and silicon carbide", "design": {"channel": "GaN", "host": "Mg", "guest": "Ta", "share": 0.1, "nitrogen": 0.2}, "what": "one cell of amorphous Mg₀.₉Ta₀.₁O₀.₈₄N₀.₂₁", "formula": "Mg54Ta6N12O51", "method": "Quenched from the melt with the learned potential PET-MAD, which also gave the vibrations, and relaxed with its cell in r²SCAN (our DFT code). The gap with vibrations is from one snapshot, so its difference from the gap at rest is noisy. A gap is at Γ. It passes over one filled level for every 20 anions, and up to as many empty ones that are spread over fewer than ten atoms. The optical permittivity is from r²SCAN in VASP.", "check_against_measurements": {"summary": "Barriers for holes were compared with 18 photoemission values from three groups, mostly of simple oxides on GaN. A change of insulator within one group's values was 0.63 eV off, against 1.03 eV for predicting no change, but among the metal oxides alone it was hardly better than predicting no change. Barriers for electrons failed the same check (1.6 eV off, no better than no change), and oxynitrides, the interface's own dipole and the other properties are unchecked.", "properties": {"barrier for holes": {"bar": "missed, with an error in a change of 0.63 eV, where 0.5 was allowed and predicting no change gives 1.03", "least_change_taken_as_resolved": "0.65 eV"}}, "failed": {"barrier for electrons": "an error in a change of 1.63 eV, against a bar of 0.50 and 1.60 for predicting no change"}}, "known_limit": "Against 12 measured cases on GaN and SiC, ten of this method's conduction edges were within about 0.8 eV, as often high as low. MgO's was about 3 eV too low, and that of an oxide of Al and Ti 1.5 eV too high. So a change in the barrier for electrons between insulators was no better than predicting none.", "caveats": ["By our own rule, a cell is partly crystallised if its cations' strongest Bragg peak is over half a perfect crystal's. Glassy ones have 0.15 to 0.4 of it, and some lie between.", "The hybrid's gaps of these glasses can miss those of real films by about 2 eV either way. Silica's is 9.9 eV against a measured 8.9 (Afanas'ev and Stesmans, 2000), and MgO's barriers on GaN are 2.3 eV for holes and 0.1 for electrons, against a measured 1.2 and 2.8 (Supardan and colleagues, 2019)."], "quench_ps": 13.8, "partly_crystallised": false, "density_g_cm3": 3.762, "optical_permittivity_zz": 3.357, "gap_ev": {"r2scan": 2.625, "hse06": 3.392, "dielectric_dependent_pbe0": 4.492, "dielectric_dependent_pbe0_with_vibrations": 4.515}, "cations": {"Mg": {"anions_around": 4.5, "median_bond_angstrom": 2.039}, "Ta": {"anions_around": 5.167, "median_bond_angstrom": 1.963}}, "largest_force_left_ev_angstrom": 0.032, "structure_from_learned_potential": {"lattice_angstrom": [[11.423, 0.0, 0.0], [0.0, 11.423, 0.0], [0.0, 0.0, 11.423]], "sites_fractional": [["Mg", 0.4309, 0.6272, 0.1945], ["Mg", 0.4416, 0.8351, 0.0874], ["O", 0.0929, 0.6819, 0.2287], ["Mg", 0.2323, 0.1435, 0.3216], ["N", 0.8223, 0.652, 0.3352], ["O", 0.7222, 0.8384, 0.8781], ["O", 0.6287, 0.4056, 0.3018], ["Mg", 0.7419, 0.5035, 0.3807], ["Mg", 0.1116, 0.9419, 0.4748], ["O", 0.4472, 0.5617, 0.8615], ["Mg", 0.0884, 0.8447, 0.2712], ["O", 0.7099, 0.9093, 0.3397], ["Mg", 0.1644, 0.6419, 0.3756], ["N", 0.8645, 0.1947, 0.2068], ["N", 0.1743, 0.9249, 0.6399], ["N", 0.2398, 0.4366, 0.6977], ["Mg", 0.3899, 0.5636, 0.6929], ["Mg", 0.137, 0.2869, 0.666], ["N", 0.5813, 0.6749, 0.4305], ["Mg", 0.3404, 0.3809, 0.2457], ["O", 0.5211, 0.4876, 0.6009], ["O", 0.963, 0.0185, 0.5051], ["Ta", 0.9503, 0.4482, 0.5084], ["O", 0.4926, 0.7319, 0.6642], ["Mg", 0.5927, 0.1401, 0.67], ["Mg", 0.1696, 0.6667, 0.0802], ["O", 0.9663, 0.9489, 0.2094], ["O", 0.3277, 0.6149, 0.327], ["Mg", 0.0222, 0.1294, 0.1765], ["O", 0.0778, 0.2136, 0.3197], ["O", 0.3125, 0.2202, 0.1901], ["Mg", 0.3277, 0.8071, 0.6576], ["Mg", 0.7491, 0.1624, 0.0836], ["Mg", 0.4038, 0.6873, 0.4578], ["Ta", 0.68, 0.743, 0.3167], ["Mg", 0.3585, 0.7044, 0.9066], ["O", 0.334, 0.7077, 0.0754], ["O", 0.086, 0.8183, 0.0308], ["Mg", 0.7797, 0.9859, 0.5306], ["Mg", 0.3807, 0.2417, 0.5053], ["O", 0.7339, 0.2302, 0.6811], ["O", 0.1912, 0.0265, 0.8978], ["Ta", 0.2279, 0.0501, 0.7346], ["Mg", 0.8968, 0.7238, 0.4839], ["O", 0.0875, 0.2192, 0.0351], ["Mg", 0.6466, 0.3663, 0.6273], ["Ta", 0.7766, 0.003, 0.864], ["Mg", 0.9915, 0.9637, 0.67], ["O", 0.4797, 0.8275, 0.9208], ["Ta", 0.9277, 0.8684, 0.063], ["N", 0.5883, 0.7499, 0.1729], ["O", 0.6165, 0.127, 0.2384], ["Mg", 0.5894, 0.1156, 0.4166], ["Mg", 0.3593, 0.9369, 0.3422], ["O", 0.1925, 0.969, 0.3259], ["Mg", 0.855, 0.5274, 0.7377], ["O", 0.4198, 0.0937, 0.0066], ["O", 0.532, 0.2763, 0.779], ["O", 0.0629, 0.7763, 0.4493], ["Mg", 0.6948, 0.7256, 0.0326], ["Mg", 0.0253, 0.1173, 0.9102], ["Mg", 0.8939, 0.1857, 0.6949], ["O", 0.6849, 0.5523, 0.0169], ["Mg", 0.8595, 0.5407, 0.9968], ["O", 0.9889, 0.8001, 0.7317], ["Mg", 0.3599, 0.3175, 0.7577], ["Mg", 0.107, 0.8397, 0.8589], ["O", 0.6208, 0.0765, 0.8442], ["O", 0.436, 0.4662, 0.1331], ["Mg", 0.2603, 0.1787, 0.0208], ["O", 0.3871, 0.0997, 0.4088], ["N", 0.8388, 0.1705, 0.8995], ["O", 0.4498, 0.952, 0.2044], ["O", 0.8707, 0.3852, 0.3719], ["N", 0.8678, 0.7176, 0.0698], ["O", 0.3467, 0.3792, 0.4161], ["O", 0.7584, 0.8027, 0.5636], ["O", 0.963, 0.5933, 0.6069], ["O", 0.7394, 0.4179, 0.808], ["O", 0.5834, 0.0097, 0.5585], ["Mg", 0.4689, 0.9922, 0.8817], ["Mg", 0.6073, 0.4317, 0.1235], ["O", 0.3861, 0.9718, 0.7326], ["Mg", 0.7346, 0.2611, 0.3091], ["Mg", 0.3509, 0.4673, 0.9816], ["Mg", 0.9379, 0.6187, 0.2078], ["O", 0.9561, 0.4662, 0.1239], ["O", 0.9461, 0.9573, 0.9179], ["Mg", 0.6221, 0.9524, 0.1909], ["Mg", 0.4815, 0.2373, 0.9465], ["O", 0.2681, 0.6519, 0.5628], ["O", 0.0937, 0.4922, 0.4329], ["O", 0.7706, 0.132, 0.4278], ["O", 0.2241, 0.7177, 0.7973], ["O", 0.9735, 0.5002, 0.8673], ["Ta", 0.7028, 0.2647, 0.8581], ["O", 0.0598, 0.1331, 0.7393], ["Mg", 0.5138, 0.4193, 0.4379], ["Mg", 0.2437, 0.4766, 0.522], ["Mg", 0.4056, 0.0145, 0.5616], ["Mg", 0.5843, 0.7623, 0.8033], ["O", 0.7643, 0.9752, 0.078], ["N", 0.636, 0.2898, 0.0117], ["Mg", 0.8173, 0.788, 0.7296], ["N", 0.8216, 0.999, 0.7099], ["Mg", 0.104, 0.7206, 0.6235], ["O", 0.7688, 0.4835, 0.5558], ["Mg", 0.6395, 0.6167, 0.5967], ["Mg", 0.965, 0.3378, 0.2369], ["Mg", 0.8213, 0.0359, 0.283], ["Mg", 0.9474, 0.182, 0.4381], ["N", 0.2944, 0.1811, 0.6469], ["O", 0.3302, 0.3073, 0.927], ["O", 0.711, 0.6417, 0.7577], ["O", 0.188, 0.5211, 0.9855], ["O", 0.3979, 0.859, 0.4885], ["Mg", 0.6178, 0.5243, 0.8639], ["N", 0.9788, 0.3078, 0.5855], ["Mg", 0.1436, 0.5422, 0.8163], ["O", 0.5517, 0.2589, 0.5155], ["Mg", 0.4526, 0.1207, 0.1753], ["Mg", 0.5739, 0.8368, 0.5402], ["Mg", 0.0602, 0.4018, 0.0003]]}, "structure_after_r2scan": {"lattice_angstrom": [[11.104, 0.059, 0.295], [0.059, 11.429, -0.023], [0.295, -0.023, 11.772]], "sites_fractional": [["Mg", 0.4303, 0.6255, 0.1973], ["Mg", 0.4315, 0.8324, 0.0913], ["O", 0.0904, 0.7039, 0.2334], ["Mg", 0.2284, 0.1449, 0.3271], ["N", 0.8239, 0.6586, 0.3351], ["O", 0.7095, 0.827, 0.8865], ["O", 0.6315, 0.4222, 0.2872], ["Mg", 0.744, 0.5078, 0.3741], ["Mg", 0.1129, 0.9444, 0.5036], ["O", 0.4598, 0.5672, 0.863], ["Mg", 0.0748, 0.8607, 0.2947], ["O", 0.6976, 0.9102, 0.3327], ["Mg", 0.1593, 0.6479, 0.3715], ["N", 0.8548, 0.2078, 0.1925], ["N", 0.1635, 0.9192, 0.6694], ["N", 0.2421, 0.4359, 0.6954], ["Mg", 0.3861, 0.5668, 0.6955], ["Mg", 0.1402, 0.2911, 0.6637], ["N", 0.5792, 0.6707, 0.4351], ["Mg", 0.3411, 0.3777, 0.2492], ["O", 0.5122, 0.4749, 0.5996], ["O", 0.9653, 0.0382, 0.5436], ["Ta", 0.9459, 0.4438, 0.5025], ["O", 0.4914, 0.7277, 0.6683], ["Mg", 0.6163, 0.1002, 0.6951], ["Mg", 0.165, 0.67, 0.0856], ["O", 0.9747, 0.9586, 0.1973], ["O", 0.328, 0.622, 0.3328], ["Mg", 0.0189, 0.1375, 0.1696], ["O", 0.0704, 0.2118, 0.3106], ["O", 0.3086, 0.2211, 0.1945], ["Mg", 0.3248, 0.8075, 0.6671], ["Mg", 0.7412, 0.1801, 0.0748], ["Mg", 0.3976, 0.6945, 0.4593], ["Ta", 0.6743, 0.7433, 0.3172], ["Mg", 0.344, 0.6935, 0.9205], ["O", 0.3322, 0.7005, 0.0864], ["O", 0.1003, 0.8149, 0.0096], ["Mg", 0.7841, 0.9856, 0.5328], ["Mg", 0.3954, 0.2466, 0.4985], ["O", 0.7423, 0.2185, 0.6742], ["O", 0.2071, 0.0599, 0.9008], ["Ta", 0.2262, 0.0575, 0.7402], ["Mg", 0.8888, 0.7163, 0.4857], ["O", 0.0858, 0.2317, 0.0348], ["Mg", 0.6443, 0.3461, 0.6066], ["Ta", 0.7668, 0.9932, 0.8759], ["Mg", 0.9792, 0.9492, 0.698], ["O", 0.4579, 0.8243, 0.9256], ["Ta", 0.9412, 0.8712, 0.0571], ["N", 0.5863, 0.7473, 0.177], ["O", 0.6185, 0.1188, 0.2297], ["Mg", 0.5943, 0.1037, 0.4103], ["Mg", 0.3597, 0.9391, 0.3537], ["O", 0.1872, 0.9744, 0.3526], ["Mg", 0.8716, 0.5414, 0.7476], ["O", 0.4187, 0.0933, 0.0153], ["O", 0.5411, 0.2638, 0.7686], ["O", 0.0546, 0.7838, 0.4594], ["Mg", 0.6995, 0.7283, 0.0354], ["Mg", 0.0198, 0.1317, 0.912], ["Mg", 0.9086, 0.1699, 0.6663], ["O", 0.6957, 0.5565, 0.0132], ["Mg", 0.8732, 0.5499, 0.0022], ["O", 0.9738, 0.7768, 0.7344], ["Mg", 0.3666, 0.3178, 0.7532], ["Mg", 0.1009, 0.8161, 0.8423], ["O", 0.6089, 0.0674, 0.8628], ["O", 0.4342, 0.4651, 0.1349], ["Mg", 0.2615, 0.1847, 0.0207], ["O", 0.3959, 0.1, 0.41], ["N", 0.8324, 0.1612, 0.9024], ["O", 0.4384, 0.9492, 0.2068], ["O", 0.8717, 0.3833, 0.3681], ["N", 0.8772, 0.7235, 0.0719], ["O", 0.3458, 0.3812, 0.4144], ["O", 0.7573, 0.8069, 0.5614], ["O", 0.9562, 0.5874, 0.5998], ["O", 0.7645, 0.4157, 0.8018], ["O", 0.5894, 0.0109, 0.5581], ["Mg", 0.4443, 0.9857, 0.8898], ["Mg", 0.6115, 0.4363, 0.117], ["O", 0.389, 0.9748, 0.7337], ["Mg", 0.7257, 0.2688, 0.3144], ["Mg", 0.365, 0.4632, 0.9841], ["Mg", 0.9401, 0.6289, 0.2079], ["O", 0.97, 0.4787, 0.1252], ["O", 0.952, 0.9515, 0.9064], ["Mg", 0.6162, 0.9438, 0.1859], ["Mg", 0.4876, 0.2238, 0.9352], ["O", 0.2618, 0.6543, 0.5652], ["O", 0.0935, 0.4982, 0.4279], ["O", 0.7811, 0.1196, 0.4146], ["O", 0.2326, 0.704, 0.7952], ["O", 0.9849, 0.5068, 0.8722], ["Ta", 0.7128, 0.268, 0.8459], ["O", 0.0614, 0.1457, 0.7467], ["Mg", 0.5144, 0.4354, 0.4281], ["Mg", 0.2424, 0.4817, 0.5224], ["Mg", 0.4091, 0.0227, 0.5666], ["Mg", 0.5659, 0.7399, 0.816], ["O", 0.7688, 0.9673, 0.0727], ["N", 0.6325, 0.3057, 0.992], ["Mg", 0.7969, 0.7876, 0.7265], ["N", 0.7999, 0.9849, 0.7196], ["Mg", 0.0938, 0.7091, 0.6174], ["O", 0.7609, 0.4783, 0.5416], ["Mg", 0.6328, 0.6041, 0.5998], ["Mg", 0.9617, 0.3429, 0.2282], ["Mg", 0.8053, 0.0474, 0.2597], ["Mg", 0.9482, 0.1806, 0.4332], ["N", 0.3, 0.1773, 0.6403], ["O", 0.3373, 0.3086, 0.922], ["O", 0.7086, 0.6353, 0.7528], ["O", 0.2015, 0.5308, 0.9813], ["O", 0.3955, 0.8643, 0.4987], ["Mg", 0.632, 0.5157, 0.8683], ["N", 0.9875, 0.3057, 0.5725], ["Mg", 0.1551, 0.5403, 0.818], ["O", 0.573, 0.27, 0.4713], ["Mg", 0.4494, 0.1177, 0.1755], ["Mg", 0.5746, 0.8333, 0.548], ["Mg", 0.0744, 0.408, 0.0002]]}, "run_times": ["r²SCAN and HSE06 on the channel's crystal in our DFT code (4 atoms): 11 s on 16 vCPUs (Intel Xeon).", "melt, quench and vibrations of the glass with PET-MAD, 6 runs (123 atoms): 1,628 to 2,314 s each on 4 vCPUs (AMD EPYC, Intel Xeon).", "r²SCAN relaxation of the glass in our DFT code, 6 runs (123 atoms): 227 to 391 s each on 16 vCPUs (Intel Xeon).", "levels of the glass in our DFT code, once with HSE06 and twice with dielectric-dependent PBE0, 6 runs (123 atoms): 436 to 1,116 s each on 16 vCPUs (Intel Xeon).", "melt and quench of the insulator on the channel with PET-MAD, 10 runs (312 atoms): 1,355 to 4,244 s each on 16 vCPUs (AMD EPYC).", "r²SCAN relaxation of the stack in our DFT code, 10 runs (402 atoms): 298 to 952 s each on 16 vCPUs (Intel Xeon)."]}